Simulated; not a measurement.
{"formula": "MgZr4N5", "space_group": "I4/m", "property": "shifts of the vibrations at Γ with pressure", "method": {"name": "harmonic modes at Γ, from force constants by perturbation theory in r²SCAN, in cells with 2% less and more volume, with the shape and atoms relaxed", "program": "The DFT code, with our own scripts for the modes and their slopes", "known_error": "In our only test on a metal, Sb, the slope was nearly twice the measured one, while in 14 insulators without moments, half of 62 measured slopes, all under 10 cm⁻¹ per GPa, were met within 0.4."}, "notes": ["A Grüneisen parameter is −d ln ν/d ln V, and a slope is that times the frequency over the bulk modulus, both at zero pressure and 0 K.", "In our tests on 20 non-magnetic metals in r²SCAN, 1.5 times the k-points along each axis changed the highest line's Grüneisen parameter by 3% or less in 18, and by 10 and 14% in the other two.", "In our tests, two codes' Grüneisen parameters differed by up to 0.15 for lines above 170 cm⁻¹, and mostly by up to 0.4 for those from 90 to 150, and none under 90 was compared.", "The k-points can move a metal's low modes far: in our tests a denser mesh raised one by half in one metal, and made a large imaginary one real in another."], "caution": "Some of these results are doubtful; see the notes after them.", "structure": {"cell": {"a": 7.199, "c": 4.536}, "sites": [["Mg", "2a", 0, 0, 0], ["Zr", "8h", 0.2017, 0.3957, 0], ["N", "2b", 0, 0, 0.5], ["N", "8h", 0.0961, 0.7026, 0]], "relaxed_in": "r²SCAN", "starting_structure": "a calculated one from the Open Quantum Materials Database"}, "values": {"highest_mode_slope_cm-1_per_GPa": 3.6, "highest_mode_gruneisen_parameter": 1.61, "least_gruneisen_parameter_of_modes_from_50_cm-1": 1.06, "modes": [{"frequency_cm-1": 180, "symmetry": "Bg", "allowed_in": "Raman", "gruneisen_parameter": 2.26, "slope_cm-1_per_GPa": 1.7, "kinetic_energy_and_motion": "Zr 99%"}, {"frequency_cm-1": 189, "symmetry": "Eu", "allowed_in": "infrared", "gruneisen_parameter": 2.45, "slope_cm-1_per_GPa": 1.9, "kinetic_energy_and_motion": "Zr 93%"}, {"frequency_cm-1": 200, "symmetry": "Ag", "allowed_in": "Raman", "gruneisen_parameter": 1.75, "slope_cm-1_per_GPa": 1.4, "kinetic_energy_and_motion": "Zr 100%"}, {"frequency_cm-1": 219, "symmetry": "Bu", "allowed_in": "neither Raman nor infrared", "gruneisen_parameter": 1.06, "slope_cm-1_per_GPa": 0.9, "kinetic_energy_and_motion": "Zr 97%"}, {"frequency_cm-1": 225, "symmetry": "Eg", "allowed_in": "Raman", "gruneisen_parameter": 1.34, "slope_cm-1_per_GPa": 1.2, "kinetic_energy_and_motion": "Zr 99%"}, {"frequency_cm-1": 255, "symmetry": "Bg", "allowed_in": "Raman", "gruneisen_parameter": 1.53, "slope_cm-1_per_GPa": 1.6, "kinetic_energy_and_motion": "Zr 100%"}, {"frequency_cm-1": 261, "symmetry": "Ag", "allowed_in": "Raman", "gruneisen_parameter": 1.57, "slope_cm-1_per_GPa": 1.7, "kinetic_energy_and_motion": "Zr 100%"}, {"frequency_cm-1": 295, "symmetry": "Au", "allowed_in": "infrared", "gruneisen_parameter": 1.66, "slope_cm-1_per_GPa": 2.0, "kinetic_energy_and_motion": "Mg 94%; stretches Mg–N"}, {"frequency_cm-1": 311, "symmetry": "Eu", "allowed_in": "infrared", "gruneisen_parameter": 2.0, "slope_cm-1_per_GPa": 2.6, "kinetic_energy_and_motion": "Mg 86%; stretches Mg–N"}, {"frequency_cm-1": 429, "symmetry": "Au", "allowed_in": "infrared", "gruneisen_parameter": 1.17, "slope_cm-1_per_GPa": 2.1, "kinetic_energy_and_motion": "N 95%; stretches Mg–N"}, {"frequency_cm-1": 434, "symmetry": "Bg", "allowed_in": "Raman", "gruneisen_parameter": 1.37, "slope_cm-1_per_GPa": 2.5, "kinetic_energy_and_motion": "N 99%"}, {"frequency_cm-1": 455, "symmetry": "Eu", "allowed_in": "infrared", "gruneisen_parameter": 1.83, "slope_cm-1_per_GPa": 3.5, "kinetic_energy_and_motion": "N 87%; stretches Zr–N"}, {"frequency_cm-1": 484, "symmetry": "Bu", "allowed_in": "neither Raman nor infrared", "gruneisen_parameter": 1.81, "slope_cm-1_per_GPa": 3.6, "kinetic_energy_and_motion": "N 97%; stretches Zr–N"}, {"frequency_cm-1": 486, "symmetry": "Eg", "allowed_in": "Raman", "gruneisen_parameter": 1.82, "slope_cm-1_per_GPa": 3.7, "kinetic_energy_and_motion": "N 99%; stretches Zr–N"}, {"frequency_cm-1": 497, "symmetry": "Ag", "allowed_in": "Raman", "gruneisen_parameter": 1.25, "slope_cm-1_per_GPa": 2.6, "kinetic_energy_and_motion": "N 100%"}, {"frequency_cm-1": 509, "symmetry": "Eu", "allowed_in": "infrared", "gruneisen_parameter": 1.72, "slope_cm-1_per_GPa": 3.6, "kinetic_energy_and_motion": "N 97%; stretches Zr–N"}, {"frequency_cm-1": 513, "symmetry": "Au", "allowed_in": "infrared", "gruneisen_parameter": 1.87, "slope_cm-1_per_GPa": 4.0, "kinetic_energy_and_motion": "N 90%; stretches Zr–N"}, {"frequency_cm-1": 537, "symmetry": "Eu", "allowed_in": "infrared", "gruneisen_parameter": 1.7, "slope_cm-1_per_GPa": 3.8, "kinetic_energy_and_motion": "N 99%; stretches Zr–N"}, {"frequency_cm-1": 539, "symmetry": "Ag", "allowed_in": "Raman", "gruneisen_parameter": 1.57, "slope_cm-1_per_GPa": 3.5, "kinetic_energy_and_motion": "N 100%; stretches Zr–N"}, {"frequency_cm-1": 547, "symmetry": "Bg", "allowed_in": "Raman", "gruneisen_parameter": 1.61, "slope_cm-1_per_GPa": 3.6, "kinetic_energy_and_motion": "N 100%; stretches Zr–N"}], "bulk_modulus_GPa": 242, "percent_change_of_axes_for_1_percent_of_volume": {"a": 0.34, "c": 0.32}}, "ground_state": {"method": "r²SCAN", "program": "dft", "energy_above_hull_meV_per_atom": 13, "magnetic_order": "none"}, "notes_on_the_results": {"notes": ["If it's really a metal, free electrons largely hide the infrared lines.", "A separate calculation of its harmonic spectrum, by frozen waves, found no imaginary mode at its own wavevectors."]}, "run_times": {"this_property": ["r²SCAN relaxation in a fixed cell, 5 runs (10 atoms, 768 k-points): from 9 s (2 steps) to 13 s (4 steps) on 16 vCPUs, summing to 50 s.", "r²SCAN DFPT Γ-point phonons with their ground state, 3 runs (10 atoms, 768 k-points): 14 to 18 min each on 16 vCPUs (Intel Xeon), summing to 48 min.", "Together these used 13 vCPU-hours."]}}